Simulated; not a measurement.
{"material": "amorphous SiO₂/largely crystalline HfO₂ with an oxide layer of 75% Ho and 25% Ge", "family": "dipole layers between amorphous silica and largely crystalline hafnia", "design": {"dopant": "Ho", "codopant": "Ge", "share": 25}, "added_cations_1e14_per_cm2": {"Ge": 1.81, "Ho": 5.44}, "method": "Learned potentials made this structure. NEP89 quenched the two films, and PET-MAD relaxed them, and then, with every mass set to 25 u, melted the middle of the stack at 5000 K, held it at 3200 K for 4.5 ps, cooled it to 1400 K in 9 ps and then to 100 K, and relaxed it. r²SCAN in our DFT code at 500 eV (PAW, Γ point, dipole correction) then relaxed it for up to 12 steps, towards 0.12 eV/Å. Atoms tagged 0 stayed where the potentials put them, and those tagged 2 moved as one body. The undoped stacks' and crystalline oxides' values were calculated beforehand in our DFT code, with the same PAW files. A threshold shift is the vacuum step of a blank, which is the same stack with a layer of HfO₂, less this stack's. The learned potential is poor for open 4f shells, so it melted Y in place of Ho, and only the DFT relaxation tells the two apart. There Ho is trivalent, with its 4f electrons held in the core, so their levels are left out of the gap.", "check_against_measurements": "This method missed its check: for six elements, differences between mean shifts were 0.32 V off, where 0.25 was allowed and predicting no change gives 0.44. That supports a large change's direction, and not its size. The other quantities are unchecked. No measured shift was compared for Ge. No measured shift was compared for Ho.", "limits": "There is no silicon channel, gate metal or fixed charge, and the layer was put at the interface by hand. The potentials have no explicit long-range electrostatics. PET-MAD's energies favour large dipoles more than r²SCAN's do, so it probably exaggerates differences between layers. The slab's free faces can set its gap. The melt's height is fixed by an assumed volume for each oxide, which the added thickness mostly repeats.", "note": "This is one small glass. Its step scatters from glass to glass by 0.6 to 1.2 V, depending on the layer, so only the mean of many is a prediction. A state's shares are as our DFT code divides it among the atoms, and another division would give other shares.", "caution": "Some of these results are doubtful; see the notes after them.", "zero_of_the_shifts": "The blank only adds HfO₂ to HfO₂, which should shift nothing, yet its vacuum step lies 0.26 ± 0.05 V from that of the stack with no layer, for an unknown cause. So the zero of these shifts is unsure by about that much, and those from the blank were mostly more negative than the measured ones.", "threshold_shift_of_all_cells_V": {"mean": -0.332, "standard_error": 0.077, "cells": 127, "mean_from_the_stack_with_no_layer": -0.067}, "r2SCAN": {"vacuum_step_hafnia_less_silica_eV": -1.118, "slab_gap_eV": 4.462, "highest_filled_state_shares": {"O": 0.94, "Si": 0.0, "Hf": 0.03, "Ho": 0.02, "Ge": 0.0}, "lowest_empty_state_shares": {"O": 0.42, "Si": 0.0, "Hf": 0.56, "Ho": 0.01, "Ge": 0.01}, "threshold_shift_V": -0.426, "largest_force_left_eV_per_angstrom": 0.162, "dopants": {"Ge": {"effective_coordination_number": 4.43, "oxygen_bond_angstrom": 1.787, "share_of_its_oxygens_on_Si": 0.38, "share_of_its_oxygens_on_Hf": 0.25}, "Ho": {"effective_coordination_number": 5.25, "oxygen_bond_angstrom": 2.225, "share_of_its_oxygens_on_Si": 0.25, "share_of_its_oxygens_on_Hf": 0.67}}, "Si_O_Si_bridges": 44, "oxygens_on_one_Si": 8, "O_O_bonds": 0}, "structure_from_the_learned_potentials": {"cell_angstrom": [10.5, 10.5, 29.0], "elements": "O Si Si Si O O O Si O O O O O O O Si O O Si Si O O Si O O Si O O Si O Si O Si O Si O O O Si O O O O O Si Si O O O Si O O O O Si O O Si O O O O O Si O Si O Si Si Si O O O O O Hf O Hf O O Hf Hf Hf Hf Hf O O O Hf O O O O Hf O Hf O O O O O O O O O O O O O Hf O Hf Hf O Hf Hf O O O O Hf Hf O O O Hf O O Hf O Hf Hf Hf O O O Hf O O O O Hf O O O O O Ho Ho O O Ho O O O Ge O O Ho Ge O Ho O O Ho", "tags": "111010100110101011000100100011101000011111101111011010101000010100111010111121111111212121222221221212221222122122211111211122211122221122122121111111111111111111111", "positions_angstrom": [[3.122, 5.577, 18.537], [5.71, 9.124, 10.141], [1.92, 6.916, 13.178], [6.634, 8.382, 7.394], [6.315, 8.532, 11.562], [3.826, 2.789, 8.708], [9.111, 4.546, 13.568], [9.465, 2.589, 8.161], [0.504, 2.255, 7.698], [3.301, 8.191, 18.184], [1.682, 8.146, 9.51], [0.215, 10.23, 7.655], [4.353, 8.224, 9.914], [9.564, 5.928, 5.974], [5.21, 0.136, 10.465], [0.152, 10.073, 6.02], [0.4, 3.323, 11.503], [6.624, 2.519, 10.256], [8.408, 1.641, 5.725], [4.251, 2.934, 7.169], [5.741, 6.997, 7.395], [2.841, 10.092, 10.92], [5.97, 5.375, 7.316], [7.142, 5.053, 6.253], [7.398, 4.765, 11.347], [5.689, 0.572, 5.987], [8.088, 7.968, 6.85], [10.138, 7.206, 8.284], [0.053, 1.894, 10.786], [1.639, 5.349, 12.692], [6.366, 4.137, 10.243], [8.391, 1.663, 7.359], [3.583, 3.38, 10.206], [6.766, 9.087, 8.836], [2.854, 0.858, 6.032], [1.548, 0.157, 5.36], [4.211, 0.313, 5.317], [1.191, 1.196, 9.849], [0.2, 7.53, 9.759], [7.904, 2.47, 12.546], [4.818, 4.319, 10.713], [8.631, 8.959, 12.781], [2.31, 4.393, 10.231], [4.683, 4.481, 6.87], [6.988, 8.801, 13.01], [2.865, 8.54, 10.554], [3.198, 7.075, 14.181], [9.352, 2.279, 9.746], [3.076, 2.492, 6.107], [6.942, 1.583, 11.558], [0.259, 6.083, 10.59], [6.43, 4.784, 8.752], [9.786, 8.72, 10.505], [9.149, 4.119, 7.765], [7.711, 4.074, 12.847], [2.651, 0.53, 7.642], [2.474, 7.66, 11.848], [9.586, 7.378, 6.751], [9.504, 0.503, 5.326], [8.792, 3.213, 5.326], [6.974, 1.133, 5.136], [3.405, 2.114, 11.196], [6.045, 9.573, 6.481], [3.991, 0.623, 11.543], [5.433, 1.809, 7.023], [8.686, 4.574, 6.271], [1.506, 10.144, 16.18], [9.158, 9.874, 11.498], [1.109, 4.807, 11.243], [1.196, 0.878, 8.276], [7.784, 0.222, 11.13], [10.424, 8.464, 5.854], [8.504, 2.587, 20.13], [6.799, 7.505, 13.984], [6.552, 10.074, 13.949], [10.466, 8.866, 16.456], [10.248, 1.308, 22.049], [3.432, 3.923, 19.695], [5.025, 7.896, 20.161], [8.702, 8.358, 15.785], [5.123, 1.341, 18.449], [10.187, 3.787, 19.755], [10.076, 9.355, 19.779], [6.796, 9.244, 19.726], [6.748, 5.088, 23.437], [9.172, 5.516, 16.162], [5.0, 9.04, 23.802], [4.948, 2.563, 20.154], [5.0, 7.672, 22.331], [5.055, 10.422, 19.901], [3.244, 3.837, 21.852], [6.748, 6.555, 22.043], [10.252, 3.837, 21.855], [10.248, 5.086, 23.44], [3.246, 1.308, 22.046], [8.42, 1.468, 18.132], [4.995, 3.79, 23.802], [1.501, 9.036, 23.803], [6.77, 7.957, 18.18], [10.247, 6.556, 22.047], [3.269, 0.481, 18.173], [1.5, 3.789, 23.814], [1.497, 0.979, 23.864], [8.498, 0.982, 23.863], [10.314, 2.466, 18.204], [8.495, 6.234, 23.861], [6.755, 3.835, 21.854], [4.999, 0.98, 23.856], [8.515, 5.06, 19.817], [4.999, 2.421, 22.331], [6.756, 9.084, 21.848], [1.328, 1.018, 17.687], [1.498, 7.671, 22.329], [1.497, 6.233, 23.861], [8.499, 7.673, 22.329], [1.555, 6.831, 18.437], [0.29, 5.331, 18.639], [3.576, 4.617, 15.504], [1.61, 3.041, 20.147], [1.342, 7.395, 16.517], [10.248, 10.333, 23.435], [3.195, 9.473, 19.724], [1.33, 10.461, 19.599], [8.435, 10.497, 19.77], [3.25, 6.557, 22.047], [6.751, 10.336, 23.433], [10.25, 9.085, 21.848], [10.193, 7.992, 18.271], [6.772, 4.069, 19.698], [8.48, 7.968, 20.231], [1.498, 2.424, 22.338], [8.5, 2.425, 22.336], [3.247, 10.332, 23.433], [8.503, 3.791, 23.813], [9.985, 10.433, 17.731], [6.697, 0.081, 17.828], [3.247, 5.085, 23.438], [6.752, 1.307, 22.044], [5.029, 7.209, 16.371], [5.0, 6.233, 23.864], [8.502, 9.039, 23.805], [5.024, 6.643, 18.505], [3.248, 9.084, 21.846], [1.539, 7.918, 20.18], [4.665, 2.053, 15.246], [3.886, 2.984, 17.839], [4.718, 10.001, 15.618], [8.535, 6.402, 18.138], [6.56, 8.923, 16.15], [3.708, 0.096, 13.123], [5.564, 1.436, 12.477], [3.178, 8.521, 15.889], [6.734, 2.627, 18.259], [8.637, 2.041, 16.241], [10.174, 0.632, 11.774], [3.424, 3.037, 16.076], [5.036, 5.148, 20.054], [0.551, 7.472, 13.853], [9.866, 3.566, 15.608], [4.988, 0.618, 14.204], [6.523, 4.522, 13.819], [5.036, 5.846, 14.592], [6.551, 5.375, 18.094], [1.722, 2.507, 16.221], [9.033, 6.684, 14.269]]}, "structure_after_r2SCAN": {"cell_angstrom": [10.5, 10.5, 29.0], "elements": "O Si Si Si O O O Si O O O O O O O Si O O Si Si O O Si O O Si O O Si O Si O Si O Si O O O Si O O O O O Si Si O O O Si O O O O Si O O Si O O O O O Si O Si O Si Si Si O O O O O Hf O Hf O O Hf Hf Hf Hf Hf O O O Hf O O O O Hf O Hf O O O O O O O O O O O O O Hf O Hf Hf O Hf Hf O O O O Hf Hf O O O Hf O O Hf O Hf Hf Hf O O O Hf O O O O Hf O O O O O Ho Ho O O Ho O O O Ge O O Ho Ge O Ho O O Ho", "tags": "111010100110101011000100100011101000011111101111011010101000010100111010111121111111212121222221221212221222122122211111211122211122221122122121111111111111111111111", "positions_angstrom": [[3.674, 5.516, 18.091], [5.776, 9.074, 10.132], [2.131, 6.93, 13.093], [6.634, 8.382, 7.394], [6.5, 8.389, 11.42], [3.826, 2.789, 8.708], [9.539, 4.5, 13.245], [9.465, 2.589, 8.161], [0.504, 2.255, 7.698], [3.843, 8.148, 17.753], [1.846, 8.025, 9.287], [0.215, 10.23, 7.655], [4.437, 8.171, 9.886], [9.564, 5.928, 5.974], [5.277, 0.068, 10.528], [0.152, 10.073, 6.02], [0.572, 3.318, 11.446], [6.77, 2.453, 10.165], [8.408, 1.641, 5.725], [4.251, 2.934, 7.169], [5.741, 6.997, 7.395], [2.826, 10.004, 10.832], [5.97, 5.375, 7.316], [7.142, 5.053, 6.253], [7.607, 4.711, 11.205], [5.689, 0.572, 5.987], [8.088, 7.968, 6.85], [10.138, 7.206, 8.284], [0.142, 1.91, 10.774], [1.693, 5.38, 12.705], [6.497, 4.065, 10.201], [8.391, 1.663, 7.359], [3.698, 3.347, 10.231], [6.766, 9.087, 8.836], [2.854, 0.858, 6.032], [1.548, 0.157, 5.36], [4.211, 0.313, 5.317], [1.272, 1.21, 9.834], [0.354, 7.499, 9.672], [8.326, 2.447, 12.304], [4.975, 4.208, 10.77], [8.931, 8.816, 12.546], [2.49, 4.432, 10.3], [4.683, 4.481, 6.87], [7.307, 8.681, 12.78], [2.923, 8.459, 10.409], [3.557, 7.085, 13.835], [9.426, 2.277, 9.746], [3.076, 2.492, 6.107], [7.226, 1.567, 11.471], [0.376, 6.066, 10.532], [6.43, 4.784, 8.752], [10.077, 8.794, 10.348], [9.149, 4.119, 7.765], [8.098, 4.023, 12.662], [2.651, 0.53, 7.642], [2.424, 7.604, 11.663], [9.586, 7.378, 6.751], [9.504, 0.503, 5.326], [8.792, 3.213, 5.326], [6.974, 1.133, 5.136], [3.524, 2.048, 11.195], [6.045, 9.573, 6.481], [3.957, 0.503, 11.432], [5.433, 1.809, 7.023], [8.686, 4.574, 6.271], [2.014, 9.995, 15.688], [9.389, 9.864, 11.364], [1.226, 4.822, 11.235], [1.196, 0.878, 8.276], [7.979, 0.159, 11.005], [10.424, 8.464, 5.854], [9.032, 2.49, 19.602], [7.164, 7.388, 13.746], [6.947, 9.982, 13.659], [11.017, 8.642, 15.854], [10.797, 1.245, 21.534], [3.963, 3.848, 19.224], [5.567, 7.85, 19.702], [9.123, 8.163, 15.519], [5.617, 1.271, 17.781], [10.721, 3.682, 19.241], [10.598, 9.263, 19.243], [7.315, 9.217, 19.238], [7.297, 5.024, 22.922], [9.71, 5.405, 15.82], [5.548, 8.976, 23.287], [5.478, 2.484, 19.604], [5.548, 7.608, 21.816], [5.581, 10.377, 19.288], [3.792, 3.774, 21.336], [7.296, 6.492, 21.528], [10.8, 3.774, 21.339], [10.796, 5.023, 22.925], [3.794, 1.245, 21.531], [8.93, 1.365, 17.586], [5.544, 3.727, 23.287], [2.049, 8.973, 23.288], [7.27, 7.866, 17.76], [10.796, 6.493, 21.532], [3.728, 0.445, 17.662], [2.048, 3.726, 23.299], [2.046, 0.916, 23.349], [9.046, 0.919, 23.348], [10.82, 2.417, 17.632], [9.043, 6.171, 23.346], [7.304, 3.772, 21.339], [5.548, 0.917, 23.341], [9.051, 4.949, 19.316], [5.547, 2.358, 21.815], [7.304, 9.021, 21.333], [1.776, 0.888, 17.165], [2.046, 7.608, 21.814], [2.045, 6.169, 23.346], [9.047, 7.61, 21.814], [2.099, 6.75, 18.003], [0.858, 5.25, 18.215], [3.942, 4.486, 14.89], [2.139, 2.935, 19.652], [1.961, 7.248, 16.092], [10.796, 10.27, 22.919], [3.707, 9.464, 19.233], [1.815, 10.401, 19.08], [8.973, 10.419, 19.266], [3.798, 6.494, 21.532], [7.299, 10.273, 22.918], [10.799, 9.022, 21.332], [10.773, 7.892, 17.751], [7.302, 3.96, 19.169], [9.031, 7.88, 19.709], [2.046, 2.36, 21.823], [9.048, 2.362, 21.821], [3.796, 10.269, 22.918], [9.052, 3.728, 23.298], [10.469, 10.315, 17.173], [7.261, -0.008, 17.306], [3.795, 5.022, 22.923], [7.3, 1.244, 21.528], [5.486, 7.096, 15.966], [5.548, 6.17, 23.349], [9.05, 8.976, 23.289], [5.561, 6.55, 18.095], [3.796, 9.021, 21.331], [2.073, 7.881, 19.702], [5.172, 1.903, 15.192], [4.336, 2.984, 17.372], [5.243, 9.953, 15.38], [9.064, 6.372, 17.738], [7.045, 8.786, 15.804], [4.03, 0.061, 13.012], [5.984, 1.554, 12.522], [3.705, 8.499, 15.552], [7.244, 2.536, 17.709], [9.153, 1.957, 15.705], [10.335, 0.633, 11.765], [3.838, 2.993, 15.653], [5.59, 5.066, 19.593], [0.829, 7.609, 13.839], [10.444, 3.468, 15.261], [5.45, 0.585, 13.971], [7.016, 4.515, 13.724], [5.405, 5.816, 14.212], [7.092, 5.31, 17.623], [2.168, 2.403, 15.714], [9.311, 6.526, 14.035]]}, "notes_on_the_results": {"known_limit": "Where our DFT code holds a lanthanide's 4f shell in the core, it uses pslibrary's PAW files with an added f projector. That projector was set by agreement with VASP, so a repeat in VASP isn't wholly independent. "}, "run_times": ["melt and quench of 2 cells with the learned potential PET-MAD, 64 runs (165 atoms): 2,125 to 6,753 s each on 4 vCPUs (AMD EPYC, Intel Xeon).", "r²SCAN relaxation in our DFT code, 128 runs (165 atoms): 125 to 867 s each on 16 vCPUs (AMD EPYC, Intel Xeon).", "HSE06 single point in our DFT code, 4 runs (165 atoms): 452 to 1,089 s each on 16 vCPUs (AMD EPYC, Intel Xeon)."]}